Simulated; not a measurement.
{"formula": "NiC4O4·6H2O", "space_group": "P2_1/c", "property": "effective masses", "method": {"name": "r²SCAN+U+rVV10 without spin–orbit coupling or phonons, as the bare bands' conductivity masses, averaged over each edge's carriers at 300 K", "program": "The DFT code and BoltzTraP2 26.3.1"}, "notes": ["A carrier's mass is the harmonic mean over directions.", "The distance to the next band is the least at one k-point, among the states within 0.1 eV of the edge.", "A density-of-states mass is that of one band with both spins which would hold as many carriers.", "The moments are held in their order, which a real crystal may have lost at 300 K. Another order, even of nearly the same energy, can halve or double a heavy mass.", "Values are capped at 50 mₑ. A heavier mass is only rough, and the interpolation's noise can make it far too light.", "These masses can depend strongly on the U, and with the same U two codes differed by a quarter in one of our tests. Real carriers in such a crystal may hop as small polarons, which are left out.", "Coordinates of k are in the reciprocal axes of the conventional cell.", "The remaining notes are on the crystal's structure and ground state.", "In our tests on oxides of divalent Mn or Ni, the gap in r²SCAN with a U was mostly too narrow, by up to 1.8 eV.", "r²SCAN+U+rVV10 can choose the wrong magnetic order, or give one to a crystal that really has none."], "caution": "Some of these results are doubtful; see the notes after them.", "values": {"electron_mass_mₑ": 3.6, "electron_masses_by_direction_mₑ": {"along b": 2.4, "at 2° from the normal to the ab plane": 2.7, "at 2° from a": 17}, "electron_density_of_states_mass_mₑ": 3.3, "effective_density_of_conduction_states_at_300_K_per_cm3": 1.5e+20, "conduction_bottom_at": "zone-boundary point k = (0.5, 0, 0)", "distance_to_the_next_conduction_band_of_its_spin_eV": 0.08, "distance_to_the_conduction_bottom_of_the_other_spin_eV": 0.01, "hole_mass_mₑ": 3.1, "hole_masses_by_direction_mₑ": {"along [101]": 1.2, "at 25° from c": 9.3, "along b": "over 50"}, "hole_density_of_states_mass_mₑ": 4.7, "effective_density_of_valence_states_at_300_K_per_cm3": 2.5e+20, "valence_top_at": "zone-boundary point k = (0.5, 0, 0)", "distance_to_the_next_valence_band_of_its_spin_eV": 0.0, "distance_to_the_valence_top_of_the_other_spin_eV": 0.37}, "structure": {"cell": {"a": 8.884, "b": 10.261, "c": 4.968, "beta": 95.8}, "sites": [["Ni", "2a", 0, 0, 0], ["H", "4e", 0.0047, 0.2437, 0.8185], ["H", "4e", 0.141, 0.5674, 0.0816], ["H", "4e", 0.166, 0.1775, 0.8781], ["H", "4e", 0.2209, 0.6349, 0.3436], ["H", "4e", 0.3741, 0.7256, 0.6753], ["H", "4e", 0.4852, 0.6652, 0.481], ["C", "4e", 0.3127, 0.0565, 0.2494], ["C", "4e", 0.4429, 0.0166, 0.4322], ["O", "4e", 0.0615, 0.1632, 0.7976], ["O", "4e", 0.1204, 0.6118, 0.25], ["O", "4e", 0.1857, 0.0072, 0.2869], ["O", "4e", 0.3354, 0.1356, 0.0656], ["O", "4e", 0.3792, 0.6933, 0.4909]], "relaxed_in": "r²SCAN+U+rVV10 (U = 2.4 eV on Ni)", "starting_structure": "a calculated one from the Materials Cloud three-dimensional crystals database, as copied in the data set Massive Atomic Diversity"}, "ground_state": {"method": "r²SCAN+U+rVV10", "program": "dft", "energy_above_hull_meV_per_atom": 120, "magnetic_order": "ferromagnetic", "kind_of_order_is_decided_in_this_method": false}, "notes_on_the_results": {"notes": ["Holes, whose edge lies at the zone-boundary point k = (0.5, 0, 0): 1.17 mₑ along [101], 9.30 at 25° from c and 1100 along b, with a harmonic mean of 3.11. Their density-of-states mass, that of one band with both spins which would hold as many carriers as all their valleys do, is 4.67 mₑ. At the edge's own wavevector, the next band of its spin lies 0.01 eV lower. Among the states within 0.1 eV of the edge, that vertical distance falls to zero. The other spin's edge lies about 0.37 eV lower.", "The remaining notes are on the crystal's structure and ground state.", "The magnetic order is undecided, since the lowest states are too close to rank with confidence."], "on_the_method": {"known_error": "We have no test on magnets or on bands as narrow as its electrons' and holes', whose masses depend strongly on the functional and the U, and whose real carriers often hop as small polarons."}}, "run_times": {"this_property": ["r²SCAN+U+rVV10 single point with band energies, 5 runs (54 atoms, 96 k-points, spin-polarised): from 38 s (bands at 44 k-points) to 89 s (bands at 320 k-points) on 16 vCPUs (AMD EPYC), summing to 5.7 min.", "BoltzTraP2, band interpolation and Boltzmann transport (54 atoms, 12 bands, 538 irreducible k-points): 5 s on 4 vCPUs (Intel Xeon).", "Together these used 91 vCPU-minutes."]}}